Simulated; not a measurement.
{"formula": "SbS2", "space_group": "C2/m", "property": "surface energy and band edges", "of": {"face": "(3 1 -1)", "termination": "S, with Sb at 0.09 Å beneath it as cut"}, "method": {"name": "r²SCAN+rVV10 on a slab, with HSE06 for the band edges that are marked so", "program": "dft", "known_error": "In our tests on ten faces, ionisation energies were on average 0.4 eV off in HSE06 and 0.8 in r²SCAN, and up to 1.1 and 1.7 too low (MgO), and seven faces' affinities 0.3 and 0.4 eV off on average, and up to 0.9 and 1.2; the surface energy is untested."}, "notes": ["Layers, chains or molecules can stay where the learned potential left them, with forces under the limit, so the outer atoms' moves are unsure.", "The cut breaks 8.1 Sb–S (2.72 to 2.80 Å) bonds per nm², for the two new faces together.", "The slab is bare and stoichiometric. A learned potential (PET-OMat) chose its cut and starting positions, from which r²SCAN+rVV10 relaxed it, with its middle held. A reconstruction may have been missed.", "The values leave out spin–orbit coupling.", "The remaining notes are on the crystal's structure and ground state.", "Without spin–orbit coupling, a narrow gap in r²SCAN+rVV10 of a compound of Sb, Te, Hg or Tl can be too wide as well as too narrow."], "values": {"surface_energy_J_per_m2": 0.29, "ionisation_energy_eV": 5.35, "electron_affinity_eV": 4.44, "ionisation_energy_hse06_eV": 5.55, "electron_affinity_hse06_eV": 4.2, "gap_at_face_eV": 0.91, "tensile_surface_stress_averaged_over_directions_N_per_m": -0.3, "outer_atoms_move_out_from_slab_middle_A": {"S": -0.03}}, "structure": {"cell": {"a": 13.69, "b": 3.926, "c": 5.507, "beta": 109.3}, "sites": [["Sb", "4i", 0.1413, 0, 0.2554], ["S", "4i", 0.2185, 0, 0.7258], ["S", "4i", 0.4944, 0, 0.6824]], "relaxed_in": "r²SCAN+rVV10", "starting_structure": "a calculated one from the Alexandria database", "slab": {"atoms": 42, "thickness_A": 19.7, "surface_cell": {"a": 6.76, "b": 7.49, "gamma": 78.4}}}, "ground_state": {"method": "r²SCAN+rVV10", "program": "dft", "energy_above_hull_meV_per_atom": 27, "magnetic_order": "none"}, "notes_on_the_results": {"notes": ["The remaining notes are on the crystal's structure and ground state.", "Another structure of this formula, one built by analogy with a form of BiS₂, in space group C2/m too but with its atoms arranged differently, lies 20 meV per atom below the crystal."]}, "run_times": {"this_property": ["The learned potential PET-OMat, first guess at the structure, which DFT may not use (6 atoms): 8 s on 4 vCPUs (AMD EPYC).", "The learned potential PET-OMat, screening and relaxations of candidate slabs, 3 runs (at most 128 atoms): from 55 s (1 face) to 3.5 min (13 faces) on 16 vCPUs, summing to 5.5 min.", "r²SCAN+rVV10 relaxation in a fixed cell, 6 runs (cell with vacuum): from 10 s (18 atoms, 15 k-points, 5 steps) to 27 s (42 atoms, 9 k-points, 7 steps) on 16 vCPUs (AMD EPYC), summing to 1.7 min.", "r²SCAN+rVV10 single point, 6 runs: from 6 s (6 atoms, 90 k-points) to 25 s (30 atoms, 4 k-points, cell with vacuum) on 4 vCPUs (AMD EPYC), summing to 73 s.", "r²SCAN+rVV10 single point, 6 runs (cell with vacuum): from 8 s (30 atoms, 6 k-points) to 17 s (42 atoms, 9 k-points) on 16 vCPUs (AMD EPYC), summing to 78 s.", "r²SCAN+rVV10 single point with band energies, 3 runs (cell with vacuum): from 18 s (24 atoms, 18 k-points, bands at 35 k-points) to 36 s (42 atoms, 12 k-points, bands at 22 k-points) on 16 vCPUs (AMD EPYC), summing to 85 s.", "r²SCAN+rVV10 single point with band energies, 2 runs (6 atoms, bands at 1 k-point): 6 s (135 k-points) and 6 s (48 k-points) on 4 vCPUs (AMD EPYC).", "HSE06 single point with band energies (6 atoms, 135 k-points, bands at 8 k-points): 19 s on 16 vCPUs (AMD EPYC).", "HSE06 single point, 3 runs (cell with vacuum): from 4.1 min (18 atoms, 8 k-points) to 7.8 min (30 atoms, 6 k-points) on 16 vCPUs (AMD EPYC), summing to 18 min.", "Together these used 7.7 vCPU-hours.", "These runs were for 3 cuts of its faces together."]}}